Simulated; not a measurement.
{"formula": "Y2Mo4O15", "space_group": "P2_1/c", "property": "the band gap as a Kohn–Sham gap plus an explicit derivative discontinuity", "method": {"name": "the GLLB-SC potential, starting from the crystal as relaxed in r²SCAN", "program": "GPAW 26.7.0", "run_in": "GLLB-SC", "in_general": "Kuisma and colleagues' potential (2010) models exact exchange, and jumps when an electron is added. It runs self-consistently on the ground state's structure, in any antiferromagnetic order, without spin–orbit coupling. Against measured gaps (Tran and Blaha's list, 2017), at measured cells, ours err by 0.35 eV without bias for 29 common s–p semiconductors. They average 0.8 eV too high for 19 wide-gap insulators, and 0.9 too low for four copper(I) compounds. GPAW gives the levels and the discontinuity, and our own scripts find the band edges. Any check in JDFTx uses pseudopotentials from an atomic solver of our own, since it can't read GPAW's files."}, "structure": {"cell": {"a": 6.818, "b": 9.605, "c": 10.587, "beta": 105.27}, "sites": [["Y", "4e", 0.2892, 0.0231, 0.7246], ["Mo", "4e", 0.1196, 0.0962, 0.1551], ["Mo", "4e", 0.4195, 0.7435, 0.9893], ["O", "2a", 0, 0, 0], ["O", "4e", 0.0523, 0.0292, 0.2914], ["O", "4e", 0.1108, 0.2227, 0.6461], ["O", "4e", 0.2557, 0.6352, 0.3843], ["O", "4e", 0.2814, 0.6529, 0.0821], ["O", "4e", 0.3767, 0.0567, 0.1812], ["O", "4e", 0.3802, 0.168, 0.9006], ["O", "4e", 0.4791, 0.1266, 0.6039]], "relaxed_in": "r²SCAN", "starting_structure": "a measured one from the Crystallography Open Database"}, "values": {"band_gap_in_GLLB-SC_in_eV": 5.54, "excess_of_the_least_direct_gap_over_the_band_gap_in_GLLB-SC_in_eV": 0.04}, "notes_on_the_results": {"notes": ["Band gap in GLLB-SC, by GPAW, on the structure that r²SCAN gave: 5.54 eV, indirect, from the zone-boundary point k = (0.5, 0, 0) to Γ. The least direct gap is 5.57 eV, at the zone-boundary point k = (0.5, 0, 0). Here k is in the reciprocal axes of the conventional cell.", "The Kohn–Sham levels lie 4.19 eV apart, and the derivative discontinuity raises the empty ones by 1.34 eV.", "Band gap in r²SCAN itself, by our DFT code in the ground state: 3.76 eV, indirect, from the zone-boundary point k = (0.5, 0, 0) to Γ."]}, "run_times": {"this_calculation": ["GPAW, GLLB-SC ground state and band-edge search (42 atoms, 20 k-points): 43 min on 16 vCPUs (Intel Xeon)."]}}